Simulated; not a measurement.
{"formula": "Na5LiNi2(CO3)2(PO4)2", "space_group": "Pm", "property": "refractive index and optical absorption", "method": {"name": "r²SCAN+U by independent particles, moved to HSE06's gap, without excitons, local fields, phonons or spin–orbit coupling", "program": "dft", "known_error": "We have no test on magnets, and in our tests on 54 other crystals with direct gaps over 1.2 eV, it missed the refractive index measured below the gap by 3% on average."}, "notes": ["In a magnet one shift for all transitions is crude, and those within an ion's own shell, which colour many such crystals, are missing.", "The onsets share the error of HSE06's gap. In our tests on 44 magnetic insulators of 3d metals, HSE06 missed the measured gap, mostly an edge of absorption, by 0.7 eV on average, and was usually too wide.", "The remaining notes are on the crystal's structure and ground state.", "In our tests on oxides of divalent Mn or Ni, the gap in r²SCAN with a U was mostly too narrow, by up to 1.8 eV.", "r²SCAN+U can choose the wrong magnetic order, or give one to a crystal that really has none."], "structure": {"cell": {"a": 5.084, "b": 6.598, "c": 8.695, "beta": 92.28}, "sites": [["Na", "1a", 0, 0, 0], ["Na", "2c", 0.0291, 0.2572, 0.6507], ["Na", "2c", 0.5114, 0.2435, 0.1865], ["Li", "1b", 0.5465, 0.5, 0.8111], ["Ni", "1a", 0.5506, 0, 0.5727], ["Ni", "1b", 0.9872, 0.5, 0.2635], ["C", "1a", 0.4909, 0, 0.8558], ["C", "1b", 0.0706, 0.5, 0.9699], ["P", "1a", 0.0505, 0, 0.3327], ["P", "1b", 0.4869, 0.5, 0.505], ["O", "1a", 0.2864, 0, 0.763], ["O", "1a", 0.3524, 0, 0.3659], ["O", "1a", 0.4685, 0, 0.0013], ["O", "1a", 0.7186, 0, 0.7955], ["O", "1a", 0.9133, 0, 0.486], ["O", "1b", 0.1565, 0.5, 0.8334], ["O", "1b", 0.1864, 0.5, 0.4692], ["O", "1b", 0.2377, 0.5, 0.0863], ["O", "1b", 0.6277, 0.5, 0.3526], ["O", "1b", 0.8224, 0.5, 0.9952], ["O", "2c", 0.562, 0.3158, 0.6078], ["O", "2c", 0.9744, 0.1868, 0.2329]], "relaxed_in": "r²SCAN+U (U = 2.4 eV on Ni)", "starting_structure": "a calculated one from the Materials Project"}, "values": {"refractive_index_at_long_wavelengths": 1.59, "electronic_permittivity": 2.54, "refractive_index_at_589_nm": 1.61, "refractive_index_at_589_nm_by_polarisation": {"along b": 1.56, "at 13° from a": 1.61, "at 10° from c": 1.65}, "birefringence_at_long_wavelengths": 0.08, "birefringence_at_589_nm": 0.084, "abbe_number": 59, "onset_of_direct_absorption_at_1_per_μm_eV": 5.44, "onset_above_band_gap_eV": 0.06, "onset_of_direct_absorption_at_10_per_μm_eV": 5.85, "direct_absorption_at_589_nm_per_μm": 0, "efficiency_of_an_ideal_solar_cell_0.5_μm_thick_by_direct_absorption_percent": 0.0}, "ground_state": {"method": "r²SCAN+U", "program": "dft", "energy_above_hull_meV_per_atom": 13, "magnetic_order": "antiferromagnetic"}, "notes_on_the_results": {"notes": ["Every transition is moved up by 1.33 eV, which makes the least direct gap 5.37 eV, as in HSE06. That is also its band gap.", "The transition across r²SCAN+U's least direct gap is forbidden or nearly so: its Kane energy 2|p|²/m is under 0.01 eV. No transition at that point up to 3.0 eV higher has a mean Kane energy of 1 eV.", "Some polarisation reaches 1 per μm at 5.42 eV, and at 5.72 eV all of them do, a spread of 0.30 eV. The first polarisation lies at 3° from b and the last at 28° from a, 79° apart. In between, the strongest absorption falls back to 0.00 per μm, at 5.58 eV.", "Up to 12 eV, the mean ε₂, smoothed by 0.1 eV, has peaks of 0.82 at 6.2 eV and 2.7 at 9.3 eV."]}, "run_times": {"this_property": ["HSE06 single point with band energies (52 atoms, 12 k-points, bands at 4 k-points, spin-polarised): 2.0 min on 32 vCPUs (Intel Xeon).", "r²SCAN+U single point with independent-particle optics (52 atoms, 72 k-points, 36-point k-mesh for the optics, 341 bands, k·p interpolation between the k-points, spin-polarised): 12 min on 16 vCPUs (Intel Xeon).", "r²SCAN+U single point with independent-particle optics (52 atoms, 72 k-points, 1 k-point for the optics, 102 empty bands, spin-polarised): 5.2 min on 16 vCPUs (Intel Xeon).", "Together these used 5.6 vCPU-hours."]}}